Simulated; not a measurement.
{"formula": "La2Ni2I", "space_group": "P-6m2", "property": "plasma frequency and Fermi velocity", "method": {"name": "r²SCAN+rVV10", "program": "The DFT code and BoltzTraP2 26.3.1", "known_error": "In our tests on 28 metals, its plasma frequencies missed the measured ones by 13% in the median and were mostly too high, most of all in the magnets Fe and FeSn, at 1.7 and 2.6 times the measured."}, "notes": ["BoltzTraP2 interpolated the bands from 816 irreducible k-points. The sums over the Fermi surface are at 300 K, without spin–orbit coupling. The plasma frequency is Drude's, unscreened. All electrons are taken to have one mean free path λ, which isn't calculated. Correlations that make electrons heavier are left out."], "values": {"plasma_frequency_eV": 2.38, "rms_fermi_velocity_1e5_m_per_s": 2.54, "resistivity_times_mean_free_path_1e-16_ohm_m2": 23.0, "lowest_plasma_frequency_eV": 1.45, "highest_plasma_frequency_eV": 2.72, "resistivity_times_mean_free_path_along_best_axis_1e-16_ohm_m2": 17.7, "resistivity_times_mean_free_path_along_worst_axis_1e-16_ohm_m2": 56.4}, "structure": {"cell": {"a": 4.097, "c": 8.808}, "sites": [["La", "2g", 0, 0, 0.209], ["Ni", "1c", "1/3", "2/3", 0], ["Ni", "1e", "2/3", "1/3", 0], ["I", "1d", "1/3", "2/3", 0.5]], "relaxed_in": "r²SCAN+rVV10", "starting_structure": "a calculated one from the Materials Project"}, "ground_state": {"method": "r²SCAN+rVV10", "program": "dft", "energy_above_hull_meV_per_atom": 0, "magnetic_order": "none"}, "notes_on_the_results": {"notes": ["The plasma frequency is 2.72 eV in the ab plane and 1.45 along c, with a root mean square of 2.38. On their own k-mesh, these sums have 0.86 states per eV and atom at the Fermi level.", "The resistivity times λ is 17.7 × 10⁻¹⁶ Ω m² in the ab plane and 56.4 along c, with a harmonic mean of 23.0."]}, "run_times": {"this_property": ["r²SCAN+rVV10 single point with band energies, 2 runs (5 atoms, 500 k-points): 16 s (bands at 64 k-points) and 25 s (bands at 150 k-points) on 4 vCPUs (AMD EPYC).", "r²SCAN+rVV10 single point with band energies, 5 runs (5 atoms, 500 k-points): from 11 s (bands at 312 k-points) to 20 s (bands at 816 k-points) on 16 vCPUs (AMD EPYC), summing to 78 s.", "BoltzTraP2, band interpolation and Boltzmann transport, 4 runs (5 atoms, 4 bands): from 3 s (150 irreducible k-points) to 10 s (816 irreducible k-points) on 4 vCPUs (AMD EPYC), summing to 21 s.", "Together these used 25 vCPU-minutes."]}}